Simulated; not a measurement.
{"formula": "Ga2AsP", "space_group": "P-4m2", "property": "self-trapping of a carrier as a small polaron", "of": {"carrier": "electron"}, "method": {"name": "r²SCAN supercell at one k-point, searched from several distortions in PBEsol, with the carrier's self-interaction avoided by taking its energy from an orbital of the distorted, neutral cell and its forces from a run with a twentieth of it", "program": "VASP 6.6.1, with our DFT code for the permittivities", "known_error": "In 34 cases in oxides and halides, of which only three were free holes, it agreed with measurement on whether a carrier traps itself."}, "notes": ["A starting distortion around a single atom was calculated for Ga, and for no other element.", "The remaining notes are on the crystal's structure and ground state.", "The gap in r²SCAN is typically 20 to 30% too narrow, by our tests."], "caution": "Some of these results are doubtful; see the notes after them.", "structure": {"cell": {"a": 3.929, "c": 5.559}, "sites": [["Ga", "2g", 0, 0.5, 0.2585], ["As", "1a", 0, 0, 0], ["P", "1c", 0.5, 0.5, 0.5]], "relaxed_in": "r²SCAN", "starting_structure": "an ordered model of a disordered alloy, made by putting other elements into a structure from the Materials Project or the Crystallography Open Database and relaxing it with the learned potential PET-OMat"}, "values": {"trapping_energy_eV": 0.0}, "ground_state": {"method": "r²SCAN", "program": "our DFT code", "energy_above_hull_meV_per_atom": 8, "magnetic_order": "none"}, "notes_on_the_results": {"notes": ["The supercell has 48 atoms, and its images lie 10.4 Å apart. In that cell, at one mean-value k-point, away from Γ, VASP relaxed two starting distortions with PBEsol, in which none bound the electron, and then the likeliest of them with r²SCAN. In r²SCAN, at that k-point, the undistorted cell's lowest empty orbital is 74% on Ga, 17% on P and 10% on As, counting only what lies within spheres about the atoms, which would miss much of it if it is s-like.", "No self-trapped electron was found. From the likeliest starting structure it spread too far to count as localised in both functionals, even when the forces that it exerts on the atoms were artificially increased. So the trapping energy is given as 0. A large polaron, wider than the cell, isn't ruled out.", "Another form of this crystal is 4 meV per atom lower, so this one may be unstable to a distortion that this supercell can't hold."]}, "run_times": {"this_property": ["Our DFT code, r²SCAN single point (4 atoms, 96 k-points): 5 s on 4 vCPUs (AMD EPYC).", "Our DFT code, r²SCAN DFPT Γ-point phonons, permittivity and Born charges with their ground state (4 atoms, 245 k-points, 1,183-point k-mesh for the density and further k-points of its own for the field's response): 41 s on 4 vCPUs (AMD EPYC)."]}}